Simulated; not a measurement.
{"formula": "SrAg10Zn2", "space_group": "Fmmm", "property": "Bader charges", "method": {"name": "r²SCAN, with Bader's analysis of the density", "program": "our DFT code", "known_error": "In our tests on over 100 crystals, our DFT code's and VASP's mean charges of an element differed by 0.01 e in the median, and by about 0.3 e at most, in perchlorates, where our DFT code's match a calculation with all the electrons."}, "notes": ["Sites are numbered by element in the order of the structure's list, and are given only where an element's atoms differ by 0.05 e or more.", "A Bader charge is not an oxidation state: in a salt it's usually smaller, and in an alloy it also counts how the atoms share the space.", "Our own script averages the atoms' charges, and gives any maximum of the density on a bond between two like atoms of a non-metal or metalloid to those atoms.", "Electrons between the atoms, as in an electride, count as an atom's unless the density has a maximum there."], "structure": {"cell": {"a": 5.379, "b": 13.266, "c": 13.572}, "sites": [["Sr", "4a", 0, 0, 0], ["Ag", "8e", 0.25, 0.25, 0], ["Ag", "16m", 0, 0.1085, 0.3842], ["Ag", "16m", 0, 0.1737, 0.1781], ["Zn", "8d", 0.25, 0, 0.25]], "relaxed_in": "r²SCAN", "starting_structure": "a calculated one from the Alexandria database"}, "values": {"mean_charges_e": {"Sr": 1.43, "Ag": -0.18, "Zn": 0.18}, "charges_of_unlike_sites_e": {"Ag1": -0.15, "Ag2": -0.25, "Ag3": -0.13}, "mean_basin_volumes_Å3": {"Sr": 19.0, "Ag": 19.4, "Zn": 14.5}}, "ground_state": {"method": "r²SCAN", "program": "our DFT code", "energy_above_hull_meV_per_atom": 11, "magnetic_order": "none"}, "run_times": {"this_property": ["Our DFT code, r²SCAN single point with Bader charges (13 atoms, 360 k-points): 30 s on 16 vCPUs (Intel Xeon)."]}}